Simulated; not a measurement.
{"formula": "Sb2(SO4)3", "space_group": "P2_1/c", "property": "point defect", "of": {"defect": "N on O's site", "site": ["O", "4e", 0.1551, 0.5606, 0.3989]}, "method": {"name": "r²SCAN supercell at one k-point, searched from several starting structures in PBEsol, relaxed in VASP, given its energies by single points in our DFT code, corrected for its size, and set against HSE06's band edges", "program": "VASP 6.6.1 for the supercells' structures, with our DFT code for their energies, our DFT code for the band edges and the permittivity, and pydefect 0.10.1 for the correction", "known_error": "Twenty-four acceptors' levels were 0.26 eV from measured ones on average, and mostly too deep; formation energies were 0.5 eV off for Schottky and Frenkel pairs, nearly all in halides, and a like calculation of neutral oxygen vacancies was 0.8 eV off. All those tests but the oxygen vacancies' had VASP's energies for the supercells, and not our DFT code's. The cells weren't relaxed again in our DFT code, which would usually change the energies only slightly. A capture's relaxation and emission peak are more sensitive to that."}, "notes": ["The remaining notes are on the crystal's structure and ground state.", "The gap in r²SCAN is typically 20 to 30% too narrow, by our tests.", "With spin–orbit coupling a gap in r²SCAN is usually too narrow, so it needn't be nearer the real one than the gap without."], "caution": "The crystal's structure or ground state is in some doubt; see the notes after the results.", "values": {"host_band_gap_eV": 5.58, "stable_charges": [1, 0, -1], "transition_levels": [{"charges": "+1/0", "above_valence_band_eV": 1.18, "below_conduction_band_eV": 4.4}, {"charges": "0/-1", "above_valence_band_eV": 1.26, "below_conduction_band_eV": 4.32}], "formation_energy_with_fermi_level_at_valence_band_top_eV": {"+1": null, "0": 3.79, "-1": 5.05}, "formation_energy_with_fermi_level_in_mid_gap_eV": 2.26, "growth_for_these_energies": {"favours_the_defect": "most", "chemical_potentials_from_elements_at_0_K_eV": {"N": -1.03, "O": -1.73}, "in_equilibrium_with": ["N₂ gas at 1000 K and 1 bar", "elemental S", "solid Sb₂O(SO₄)₂ from the Materials Project"]}, "unpaired_electrons": {"+1": null, "0": 1, "-1": 0}, "capture_of_a_carrier": {"charge_before": 0, "captures": "electron", "zero_phonon_line_eV": 4.32, "relaxation_energy_eV": 1.74, "mean_phonon_energy_meV": 66, "huang_rhys_factor": null, "classical_barrier_to_nonradiative_capture_eV": null, "emission_peak_if_radiative_eV": 2.58, "emission_width_at_300_K_eV": 0.86}}, "structure": {"cell": {"a": 13.169, "b": 4.822, "c": 17.804, "beta": 126.43}, "sites": [["Sb", "4e", 0.1223, 0.1969, 0.4429], ["Sb", "4e", 0.3487, 0.0552, 0.7793], ["S", "4e", 0.1625, 0.6297, 0.6091], ["S", "4e", 0.1779, 0.6759, 0.3306], ["S", "4e", 0.4419, 0.0574, 0.6123], ["O", "4e", 0.0524, 0.5058, 0.5981], ["O", "4e", 0.0948, 0.5537, 0.2387], ["O", "4e", 0.1551, 0.5606, 0.3989], ["O", "4e", 0.1361, 0.5912, 0.0705], ["O", "4e", 0.1702, 0.5248, 0.8338], ["O", "4e", 0.2072, 0.057, 0.0666], ["O", "4e", 0.2712, 0.641, 0.7112], ["O", "4e", 0.3128, 0.5882, 0.3714], ["O", "4e", 0.3184, 0.0663, 0.5193], ["O", "4e", 0.4339, 0.5474, 0.1851], ["O", "4e", 0.4701, 0.1115, 0.3938], ["O", "4e", 0.4849, 0.1422, 0.1313]], "relaxed_in": "r²SCAN", "starting_structure": "a calculated one from the Open Quantum Materials Database"}, "ground_state": {"method": "r²SCAN", "program": "our DFT code", "energy_above_hull_meV_per_atom": 0, "magnetic_order": "none"}, "notes_on_the_results": {"notes": ["Charges from +1 to −1 were calculated, in a supercell of 136 atoms whose images lie 9.6 Å apart. There, at one mean-value k-point, away from Γ, VASP relaxed eleven defect structures with PBEsol, and then, with r²SCAN, the best at each charge that the defect held. A relaxation stops, often at its first step in the second functional, once it is predicted to gain under 4 meV more in the first or 8 meV in the second, and that gain is counted. One that runs out of steps may have up to 50 meV left. The size correction (after Kumagai and Oba) uses a static permittivity of 17 to 26 by axis. Of three sites it is on the one that is lowest at a charge of −1, by 0.29 and 0.30 eV in PBEsol. Its other charges were started only there, and on another site its levels may differ. Of the twelve sites that O has, only three were calculated.", "Aligned by the mean electrostatic potential, HSE06's valence-band top lies 0.58 eV below r²SCAN's, and its conduction-band bottom 0.33 eV above r²SCAN's, whose gap is 4.67 eV with the supercell's settings. These values leave out spin–orbit coupling, which narrows the ground state's gap by 0.11 eV. Unless it is said below, a deep level stays put while those edges move, so its depth changes by that edge's shift.", "The formation energies and levels are from single points in our DFT code with r²SCAN, at the same k-point, on the structures that VASP relaxed: the perfect cell's and the defect's at charges of +1, 0 and −1. The elements' energies are our DFT code's too, as the chemical potentials are. The structures, the spins, the orbitals that decide which states count and the relaxation that follows a capture are VASP's. So are r²SCAN's own gap and band edges above, and the energy by which the perfect crystal traps a carrier, which therefore compares only roughly with the energies here.", "At a charge of −1, it has 1 S at 1.53 Å and 1 Sb at 2.05 Å, where O had 1 S at 1.52 Å and 1 Sb at 2.07 Å. At a charge of 0, with one unpaired electron and 69% of the atoms' spin on one N, it has 1 S at 1.59 Å and 1 Sb at 2.11 Å, where O had 1 S at 1.52 Å and 1 Sb at 2.07 Å. At a charge of +1, it has 1 S at 1.56 Å and 1 Sb at 1.98 Å, where O had 1 S at 1.52 Å and 1 Sb at 2.07 Å, and 4 O atoms have moved 0.6 to 0.8 Å off their sites.", "At a charge of 0 the defect can capture an electron from the conduction-band bottom, which frees 4.32 eV. The atoms then move, by 7.9 amu^½ Å in mass-weighted distance, and give 1.74 eV to phonons, so the emission peaks at 2.58 eV. Of that relaxation, 0.42 eV is the correction for the cell's size, mostly for the ions' polarisation beyond it. The motion and its forces are only those within the cell. By the forces that set off that motion, the phonons' mean energy is 66 meV. That makes the band 0.80 eV wide at half its height in the cold, and 0.86 eV at 300 K. The classical barrier to capture and the Huang–Rhys factor are too sensitive to the small forces that were left on the initial structure to be given. Any error in HSE06's gap passes into these energies. Stiff modes rule the phonons' mean energy, and far softer ones the atoms' motion, so a Huang–Rhys factor made from that energy couldn't be trusted. The electron is taken from its band's edge, though by this method it first traps itself in this crystal, by 1.62 eV, which would lower the zero-phonon line by as much. In our tests in GaN, this method's emission peaks were 0.15 to 0.9 eV too low.", "N₂ and O₂ are taken as no richer than at 1000 K and 1 bar, and all else is at 0 K. With the Fermi level less than 0.53 eV below the conduction-band bottom its energy is below zero, so it would form until it had pushed the Fermi level back.", "By this method, the last hole at a charge of +1 is bound hardly more deeply, if at all, than one that traps itself in the perfect crystal, which gains 1.09 eV with its self-interaction avoided. So it may belong or pass to the host, and that charge may not be stable. The charge 0 is stable by only 0.04 eV, which is within this method's error, so it may not be stable at all. Only the nearest neighbours are listed, so longer bonds may be left out. HSE06 often makes so wide a gap too narrow, by a few tenths of an eV or, in the widest, by over 2 eV, so levels may lie further from one edge or both than is given, and one just inside the true gap may be missed. The edges' error also passes into the formation energies of charged states, and of those with a shallow or localised carrier.", "With two or more holes, this defect may have a lower structure than the search found, since the atoms around it can then bond or move in more ways than were tried. So the values that this is likeliest to change aren't given, and the others are for the structures that were found.", "The remaining notes are on the crystal's structure and ground state.", "The ground state's band edges weren't searched for again with spin–orbit coupling, so its gap with that may be too wide."]}, "run_times": {"this_property": ["Our DFT code, r²SCAN single point (68 atoms, 12 k-points): 13 s on 16 vCPUs (AMD EPYC).", "Our DFT code, HSE06 single point with band energies (68 atoms, 8 k-points, bands at 1 k-point): 5.2 min on 32 vCPUs (AMD EPYC).", "Our DFT code, r²SCAN single point with band energies (68 atoms, 30 k-points, bands at 4 k-points): 21 s on 16 vCPUs (AMD EPYC).", "Our DFT code, r²SCAN DFPT Γ-point phonons, permittivity and Born charges with their ground state (68 atoms, 12 k-points, further k-points of its own for the field's response): 7.2 min on 16 vCPUs (AMD EPYC).", "pydefect, finite-size charge corrections, 12 runs: 2 to 5 s each on 4 vCPUs, summing to 34 s.", "Our DFT code, r²SCAN single point, 4 runs (136 atoms, 1 k-point): from 58 s (charged cell) to 3.3 min (spin-polarised) on 4 vCPUs (Intel Xeon), summing to 8.7 min.", "Its runs, timed or not, include those on the perfect crystal, and any on an element, but not those behind its hull of competing phases."]}}